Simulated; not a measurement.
{"formula": "Na2Fe(CO3)(PO4)", "space_group": "P2_1/m", "property": "refractive index and optical absorption", "method": {"name": "r²SCAN+U by independent particles, moved to HSE06's gap, without excitons, local fields, phonons or spin–orbit coupling", "program": "dft", "known_error": "We have no test on magnets, and in our tests on 54 other crystals with direct gaps over 1.2 eV, it missed the refractive index measured below the gap by 3% on average."}, "notes": ["In a magnet one shift for all transitions is crude, and those within an ion's own shell, which colour many such crystals, are missing.", "The onsets share the error of HSE06's gap. In our tests on 44 magnetic insulators of 3d metals, HSE06 missed the measured gap, mostly an edge of absorption, by 0.7 eV on average, and was usually too wide.", "The remaining notes are on the crystal's structure and ground state.", "In our tests on oxides, the gap in r²SCAN with a U missed measured ones by 0.5 eV on average, and was about as often too wide as too narrow.", "r²SCAN+U can choose the wrong magnetic order, or give one to a crystal that really has none."], "values": {"refractive_index_at_long_wavelengths": 1.64, "electronic_permittivity": 2.7, "refractive_index_at_589_nm": 1.68, "refractive_index_at_589_nm_by_polarisation": {"along b": 1.62, "nearly perpendicular to the bc plane": 1.65, "at 5° from c": 1.76}, "birefringence_at_long_wavelengths": 0.119, "birefringence_at_589_nm": 0.135, "abbe_number": 25, "onset_of_direct_absorption_at_1_per_μm_eV": 4.0, "onset_above_band_gap_eV": 0.43, "onset_of_direct_absorption_at_10_per_μm_eV": 4.72, "direct_absorption_at_589_nm_per_μm": 0, "efficiency_of_an_ideal_solar_cell_0.5_μm_thick_by_direct_absorption_percent": 0.2}, "structure": {"cell": {"a": 5.176, "b": 6.514, "c": 8.914, "beta": 91.1}, "sites": [["Na", "4f", 0.2362, 0.0049, 0.2741], ["Fe", "2e", 0.213, 0.25, 0.8585], ["C", "2e", 0.2745, 0.25, 0.5813], ["P", "2e", 0.7162, 0.25, 0.0732], ["O", "2e", 0.0466, 0.25, 0.6392], ["O", "2e", 0.3163, 0.25, 0.4445], ["O", "2e", 0.4168, 0.25, 0.0502], ["O", "2e", 0.4612, 0.25, 0.6833], ["O", "2e", 0.8412, 0.25, 0.9173], ["O", "4f", 0.2001, 0.5587, 0.8388]], "relaxed_in": "r²SCAN+U (U = 2.5 eV on Fe)", "starting_structure": "a calculated one from the Materials Project"}, "ground_state": {"method": "r²SCAN+U", "program": "dft", "energy_above_hull_meV_per_atom": 3, "magnetic_order": "antiferromagnetic"}, "notes_on_the_results": {"notes": ["Every transition is moved up by 1.12 eV, which makes the least direct gap 3.60 eV, as in HSE06. The band gap in HSE06 is 3.57 eV, and without phonons nothing is absorbed between the two.", "The transition across r²SCAN+U's least direct gap is forbidden or nearly so: its Kane energy 2|p|²/m is under 0.01 eV. The first transition at that point whose mean Kane energy is 1 eV or more lies 1.21 eV higher.", "Direct absorption that is under 1 per μm, but can still matter in a thick piece, begins at the least direct gap of 3.60 eV.", "Some polarisation reaches 1 per μm at 3.98 eV, and at 4.11 eV all of them do, a spread of 0.13 eV. The first polarisation lies at 35° from b and the last at 37° from a, 82° apart.", "Up to 11 eV, the mean ε₂, smoothed by 0.1 eV, has peaks of 3.6 at 4.8 eV, 0.90 at 6.1 eV, 1.0 at 6.9 eV and 3.2 at 9.3 eV."]}, "run_times": {"this_property": ["HSE06 single point with band energies (48 atoms, 12 k-points, bands at 4 k-points, spin-polarised): 41 s on 32 vCPUs (AMD EPYC).", "r²SCAN+U single point with independent-particle optics (48 atoms, 60 k-points, 30-point k-mesh for the optics, 323 bands, k·p interpolation between the k-points, spin-polarised): 80 s on 16 vCPUs (AMD EPYC).", "r²SCAN+U single point with independent-particle optics (48 atoms, 60 k-points, 1 k-point for the optics, 86 empty bands, spin-polarised): 88 s on 16 vCPUs (Intel Xeon).", "Together these used 67 vCPU-minutes."]}}